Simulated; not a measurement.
{"formula": "Ba4Ag6F19", "space_group": "I23", "property": "electric field gradients and quadrupole couplings", "method": {"name": "r²SCAN", "program": "dft", "known_error": "In our tests on 74 crystals, none a known magnet or with a U, 83 quadrupole couplings lay typically 10% from the measured ones, but small ones can be far off, and in four salts with nearly degenerate d orbitals Fe's Mössbauer splittings were mostly 1.6 to 3 times too large."}, "notes": ["The gradients are for atoms at rest. Vzz is the tensor's principal value of largest size. A coupling is the size of eQVzz/h, for the isotope's tabulated quadrupole moment Q (Stone, IAEA, INDC(NDS)-0833, 2021). A site's number counts its element's sites in the structure's order.", "The gradients are those of the magnetic state, whose order, uneven filling of the orbitals or slight distortion can give a site a gradient or an asymmetry that the structure's symmetry forbids. Where it makes a site's atoms differ, the largest is given. An NQR line leaves out the hyperfine field of that order, which would split it.", "The remaining notes are on the crystal's structure and ground state.", "Without a U, r²SCAN can turn an insulating oxide or halide with moments into a metal.", "r²SCAN can give a metal moments that are too large, or that the real one lacks, and can choose the wrong order."], "caution": "Some of these results are doubtful; see the notes after them.", "values": {"sites": {"Ag": {"Vzz_1e21_V_per_m2": 15.4, "asymmetry": 0.44}, "Ba": {"Vzz_1e21_V_per_m2": -0.1, "asymmetry": 0.0, "Vzz_axis": "along ⟨111⟩ (towards a neighbouring F)", "isotope": "137Ba", "quadrupole_coupling_size_MHz": 0.576, "highest_NQR_line_MHz": 0.288}, "F1": {"Vzz_1e21_V_per_m2": 0.0}, "F2": {"Vzz_1e21_V_per_m2": -4.3, "asymmetry": 0.16}, "F3": {"Vzz_1e21_V_per_m2": 8.42, "asymmetry": 0.47}}}, "structure": {"cell": {"a": 9.724}, "sites": [["Ag", "12e", 0.1732, 0.5, 0], ["Ba", "8c", 0.1588, 0.1588, 0.1588], ["F", "2a", 0, 0, 0], ["F", "12d", 0.3259, 0, 0], ["F", "24f", 0.0591, 0.2937, 0.6931]], "relaxed_in": "r²SCAN", "starting_structure": "a calculated one from the Alexandria database"}, "ground_state": {"method": "r²SCAN", "program": "dft", "energy_above_hull_meV_per_atom": 31, "magnetic_order": "ferromagnetic"}, "notes_on_the_results": {"notes": ["Among the atoms of Ba, Vzz lies along 4 different directions.", "At Ag, F2 and F3, a coarser mesh of k-points may change the gradient by up to a quarter, or by 0.04 × 10²¹ V/m² where it is small.", "The remaining notes are on the crystal's structure and ground state.", "The ground state's Fermi level lies about 0.3 eV above a gap of about 0.4 eV, with 1 electron between them for every 29 atoms."]}, "run_times": {"this_property": ["r²SCAN single point with electric field gradients, 2 runs (29 atoms, spin-polarised): 28 s (5×5×5 k-mesh) and 2.7 min (6×6×6 k-mesh) on 16 vCPUs (Intel Xeon)."]}}